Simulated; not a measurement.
{"formula": "MoPd6Pt", "space_group": "Amm2", "property": "orbital make-up of the electronic states", "method": {"name": "r²SCAN, with Löwdin's projections of the states", "program": "our DFT code", "known_error": "In our tests on 61 crystals, our DFT code and VASP agreed within 0.05 eV on a centre and 1 point on a share nine times in ten, but another choice of orbitals often changes a share by 10 to 60% of itself, and typically moves a centre by 0.1 eV, or by 0.3 for an early metal's d and 0.7 for a metal's p."}, "notes": ["Our DFT code projects the states on free atoms' orbitals, made orthogonal by Löwdin's method, and our own script averages over energy, so counts and shares are approximate.", "A shell's centre is the mean energy of the middle 80% of its filled states, over all its element's atoms, and its marks are the means around their 10% and 90% points. Its count includes its share of the bonds, so a formally empty shell has one too.", "Energies are from the Fermi level, and states are counted down to −12 eV, or −17 for Mo 4d. A shell may have gaps between its marks, so its centre is a mean and needn't be a level. Weight in a distant band can pull a mark far out, and the centre too.", "Densities of states are of both spins, and are converged to about 5%, except beside narrow peaks and in dips. Those at the Fermi level are averaged over about 0.1 eV, so beside a steep edge they take in its tail.", "The rest of the states lies in shells that aren't named, such as most elements' outer s, or in no orbital, as between the atoms. Most metals' empty p shells aren't projected on, so their neighbours' counts and shares take in part of that weight.", "These states are calculated without spin–orbit coupling, which would split Pt 5d."], "caution": "The crystal's structure or ground state is in some doubt; see the notes after the results.", "values": {"filled_shells": {"Mo 4d": {"electrons_per_atom": 5.0, "centre_eV": -3.11, "lower_mark_eV": -5.5, "upper_mark_eV": -0.4}, "Pd 4d": {"electrons_per_atom": 9.3, "centre_eV": -2.93, "lower_mark_eV": -5.1, "upper_mark_eV": -0.7}, "Pt 5d": {"electrons_per_atom": 8.9, "centre_eV": -3.55, "lower_mark_eV": -5.5, "upper_mark_eV": -0.9}}, "states_at_the_fermi_level_per_eV_per_atom": 0.82, "mean_states_per_eV_per_atom_in_ranges_from_the_fermi_level": {"−1.5 to 0 eV": 1.27, "−0.3 to 0 eV": 0.94, "0 to 0.3 eV": 0.83, "0 to 1.5 eV": 0.74}, "shares_at_the_fermi_level_percent": {"Pd 4d": 48, "Mo 4d": 32, "Pt 5d": 8, "the rest": 12}, "states_at_the_fermi_level_per_eV_per_atom_of_its_element": {"Mo 4d": 2.09, "Pd 4d": 0.53, "Pt 5d": 0.55}}, "structure": {"cell": {"a": 4.479, "b": 5.528, "c": 9.651}, "sites": [["Mo", "2a", 0, 0, 0], ["Pd", "2a", 0, 0, 0.4986], ["Pd", "2b", 0.5, 0, 0.3363], ["Pd", "4d", 0, 0.2493, 0.2486], ["Pd", "4e", 0.5, 0.2471, 0.0858], ["Pt", "2b", 0.5, 0, 0.8418]], "relaxed_in": "r²SCAN", "starting_structure": "a calculated one from the Alexandria database"}, "ground_state": {"method": "r²SCAN", "program": "our DFT code", "energy_above_hull_meV_per_atom": 74, "magnetic_order": "ferromagnetic", "kind_of_order_is_decided_in_this_method": false}, "notes_on_the_results": {"notes": ["Within 1.5 eV of the Fermi level the density of states, per eV and atom and averaged over about 0.1 eV, is highest (1.79) at −0.35 eV. Within 1.5 eV of the Fermi level it is lowest (0.36) at +1.30 eV.", "The remaining notes are on the crystal's structure and ground state.", "The magnetic order is undecided, since the lowest states are too close to rank with confidence. DFT often gives a metal weak moments that the real one lacks, so this one's may not be real."]}, "run_times": {"this_property": ["Our DFT code, r²SCAN single point with density of states, 2 runs (8 atoms, 2,940-point k-mesh for the density of states, spin-polarised): 2.3 min (1,452 k-points) and 3.8 min (8×8×8 k-mesh) on 16 vCPUs."]}}